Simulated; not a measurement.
{"film": "amorphous In–Ga–Zn oxide (In:Ga:Zn = 1:1:4)", "defect": "an oxygen vacancy", "series": "Oxygen vacancies in amorphous In–Ga–Zn oxide (In:Ga:Zn = 1:1:4), from site to site", "method": "Plane-wave PAW DFT in our DFT code, at the one k-point (¼, ¼, ¼) and at the film's own fixed lattice. r²SCAN found the structures, with the middle of a smooth cutoff at 330 eV in the searches and then at 540 eV. HSE06, DD-PBE0 and HISS are single points at those structures, at 510 eV. DD-PBE0 has 1/ε∞ = 0.272 of exact exchange, by the film's calculated ε∞, and HISS is a double range-separated hybrid. An even number of electrons was relaxed without spin, and then tested for a lower magnetic state in r²SCAN, but in the hybrids only at saddles with a narrow gap. \"HSE06, relaxed\" is no single point, but has each structure converged again in HSE06. At each charge DFT relaxed starting structures about the site, and for a full shell that stayed there a learned potential proposed more. The lowest form at the site was taken, which needn't be the lowest in the cell. Where hops were searched, it then settled, step by step, into any lower minimum that it reaches with its electrons kept, either over less than 0.2 eV or, if that minimum is no hop away, by a way no higher than its lowest hop. Values are for the settled form unless they say otherwise. A vacancy lies at that O site of the perfect film which is left over when all O are matched to those by the least movement, so it can move while trapped electrons stay on some of the same metals. An ionised one often settles at another site, and its main level then includes that move. Annealing, which wasn't done, would let an ionised one find lower sites and the glass close up further about it, and so raise its levels. A formation energy has the Fermi level at the conduction edge, counts O from ½O₂ and H from ½H₂ at rest, and has Kumagai and Oba's correction for a charge's images. A level (q/q′) is the Fermi level at which those charges tie. Levels are counted from the same method's conduction edge in the perfect cell, with its atoms at rest, so a negative one is in the gap and a positive one in the band. That edge is at Γ, from a 2×2×2 mesh. Electrons that spread over more than a quarter of the atoms are the band's, and give no value. Atoms' shares and charges, lengths and harmonic wavenumbers are r²SCAN's. A free energy adds the ideal gas and three modes for each atom that comes or goes, and no other change in the film's vibrations or edges. To see whether the glass itself had relaxed, each full shell's form was undone, with any missing O put back in the best of up to 25 holes. A form one hop away wasn't, and may include such a gain. It's the end of one of the lowest few hops, and others may end lower. In, Ga and Zn count as bonded to O within 2.65, 2.35 and 2.5 Å, and to H within 2.45, 2.2 and 2.25. A bond to O is broken or made if it passes that by 0.15 Å on both sides. Coordinates are in Å from the O, the vacant site, the H or the middle of two H.", "film's_making": "The film is modelled by 6 cubic, periodic and stoichiometric cells of 156 atoms, with no surface and no hydrogen of their own. A learned potential cooled each from a melt, at 10 K/ps from 1,900 to 700 K, at no pressure. 2 more of this film's cells were dropped for beginning to crystallise. r²SCAN relaxed the cells to zero pressure, though a cube keeps a shear stress of about 1 GPa, and aged them: it put a vacancy (neutral, and +2) or a proton at each O, or a hydride beside each metal atom, relaxed, undid that and relaxed again, and kept any form that was over 0.04 eV lower with no O–O or metal–metal bond. A wider search can still find lower ones. A sputtered or ALD film isn't made so, and its structure may differ.", "known_errors": "At 34 sites r²SCAN's search was repeated with twice the effort and another seed. Of their 60 forms, 49 kept their energy within 0.05 eV. Seven came out lower, by up to 0.4 eV (about 30% of r²SCAN's gap), and four higher, by up to 0.75. Forms in five compositions were relaxed again in cells eight times as large, in r²SCAN at the lower cutoff and with no new search. Some bare vacancies then gave their electrons to the band, and fell by 0.4 to 1.5 eV (30% of r²SCAN's gap or more), so the small cell can hold forms that a film wouldn't. They were all three neutral ones whose filled level lay within 0.3 eV of the conduction edge, three of 13 from there to 0.7, and seven of nine at +1 within 0.6, but none of 13 deeper forms. With electrons kept at the defect, 39 levels moved by 0.05 eV (root mean square; 4% of that gap), and 81 formation energies by 0.06, but 20 others, in which more than five atoms move over 0.5 Å, by 0.18 (15%). At the same structures, 16 r²SCAN levels differed in VASP by 0.04 eV, and 40 formation energies by 0.07 (root mean squares; 3 and 5% of the gap). From each method's conduction edge, 29 levels lay on average 0.57 eV higher in r²SCAN than in the RPA with G₀W₀'s edge, and 0.40 higher in HSE06 (19 and 14% of G₀W₀'s gap). DD-PBE0's and HISS's differed from the RPA's by 2 and 5% of it (root mean squares), though their gaps are 17% wider. Where the ionised vacancy barely stays at its site, how far it settles depends on the search. ", "lab_check": "We found no measured thermodynamic level or formation energy of this defect in an amorphous film, so those and their trends with composition are unchecked. In crystalline ZnO, each method makes the vacancy deep, with no stable +1 charge, as is observed. Its filled level's depth there was 32% (1.0 eV) less than its absorption peak's energy in HSE06, which misses our bar of 0.8 eV, and 9 to 11% less in DD-PBE0 and HISS. With no bar set, 53 neutral vacancies' filled levels in amorphous InGaZnO₄ were compared with the mean optical depths of states in two sorts of transistor, which were put down to vacancies only by comparison with DFT. On average HSE06's were 17 and 31% too shallow, DD-PBE0's 36 and 13% too deep, and HISS's within 15%. HSE06's gap of amorphous InGaZnO₄ is 21% under measured ones, and DD-PBE0's and HISS's are 8 to 9% over.", "cell": {"atoms": "In12 Ga12 Zn48 O84", "side_Å": 12.51, "film's_density_g/cm³": 5.7}, "site": "cell 6, site 102 (Zn4), an O that was chosen at random, apart from its cell's others", "that_O_in_the_perfect_film": {"its_metals_(and_how_many_O_each_has)": "Zn at 1.92 Å (4 O), Zn at 1.95 Å (4 O), Zn at 1.97 Å (4 O), Zn at 1.99 Å (4 O)", "Bader_charge_e": -1.28, "electron's_potential_energy_over_the_mean_at_O_eV": -0.43, "atoms_within_3.5_Å_xyz": "O 0.00 0.00 0.00; Zn -0.03 1.90 0.27; Zn -1.20 -0.68 1.37; Zn 1.72 -0.94 -0.21; Zn -0.85 -0.12 -1.80; O -1.48 -1.94 -1.93; O 3.13 0.37 -0.33; O -2.64 0.80 -1.61; O -2.86 0.43 1.44; O 0.34 2.88 -1.53; O 2.17 -2.17 1.26; O -1.82 -2.52 1.21; O -0.32 -1.22 3.11; O 0.28 0.27 -3.34; O -1.78 2.83 0.35; O 1.39 2.85 1.13; O 2.11 -1.94 -1.84"}, "cell's_gap_eV": {"r²SCAN": 1.17, "HSE06": 2.35, "DD-PBE0": 3.26, "HISS": 3.24, "HSE06, relaxed": 2.42}, "calculated_static_permittivity_in_the_correction": 12.2, "charges": [{"charge": "+2", "starting_structures": "30, of which 6 went to another place or bonding", "film's_change": {"furthest_move": "O by 1.53 Å", "move_over_0.5_Å": "10 O and 9 Zn", "bonds_broken": "2 In–O, 1 Ga–O and 7 Zn–O", "bonds_made": "3 In–O and 8 Zn–O"}, "atoms_within_3.5_Å_xyz": "Zn -1.54 -0.58 0.93; Zn -0.24 1.95 0.56; O -1.35 -1.21 -0.97; Zn -0.89 0.39 -1.96; O -0.72 0.74 2.09; Zn 2.13 -1.24 -0.15; O -0.02 2.22 -1.57; O 2.91 0.46 -0.24; O 1.28 2.87 1.21; O -1.91 -2.41 1.43; O -1.96 2.80 0.30; O 2.10 -2.36 1.35; Zn -1.49 -3.08 -0.34; O -2.88 0.86 -1.73", "formation_energy_eV": {"r²SCAN": 4.99, "HSE06": 5.39, "DD-PBE0": 6.22, "HISS": 6.51, "HSE06, relaxed": 5.42}, "of_which_the_images'_correction_in_r²SCAN_eV": 0.48, "a_lower_form_one_hop_away": {"hop": "the vacancy moves", "barrier_in_r²SCAN_eV": 0.53, "formation_energy_eV": {"r²SCAN": 3.26, "HSE06": 3.57, "DD-PBE0": 4.39, "HISS": 4.55, "HSE06, relaxed": 3.63}}}, {"charge": "+1", "starting_structures": "3, of which 1 gave electrons to the conduction band", "film's_change": {"furthest_move": "Zn by 0.33 Å"}, "trapped_electrons'_Kohn–Sham_level_eV": {"r²SCAN": -1.25, "HSE06": -2.02, "DD-PBE0": -2.88, "HISS": -2.7, "HSE06, relaxed": -1.84}, "formation_energy_eV": {"r²SCAN": 4.94, "HSE06": 5.11, "DD-PBE0": 5.56, "HISS": 5.95, "HSE06, relaxed": 5.12}, "of_which_the_images'_correction_in_r²SCAN_eV": 0.14}, {"charge": "0", "starting_structures": "31", "film's_change": {"furthest_move": "Zn by 0.60 Å", "move_over_0.5_Å": "1 Zn", "bonds_broken": "1 Zn–O"}, "atoms_within_3.5_Å_xyz": "Zn 0.02 1.62 0.11; Zn -1.01 -0.60 1.17; Zn 1.55 -0.88 -0.22; Zn -0.77 -0.13 -1.64; O -1.45 -1.90 -1.87; O 3.05 0.35 -0.33; O -2.77 0.37 1.38; O 1.31 2.69 1.06; O -2.62 0.76 -1.64; O -1.76 -2.40 1.18; O 0.36 2.79 -1.56; O 2.11 -2.13 1.22; O -0.29 -1.14 3.02; O -1.71 2.76 0.30; O 0.21 0.23 -3.32; O 2.05 -1.94 -1.80; Ga -3.10 1.56 -0.01", "trapped_electrons'_Kohn–Sham_level_eV": {"HSE06": -2.2, "DD-PBE0": -3.06, "HISS": -2.89, "HSE06, relaxed": -2.11}, "formation_energy_eV": {"r²SCAN": 3.86, "HSE06": 3.77, "DD-PBE0": 3.83, "HISS": 4.3, "HSE06, relaxed": 3.75}, "a_lower_form_one_hop_away": {"hop": "the vacancy moves", "barrier_in_r²SCAN_eV": 2.15, "formation_energy_eV": {"r²SCAN": 3.19, "HSE06": 3.07, "DD-PBE0": 3.14, "HISS": 3.61, "HSE06, relaxed": 3.06}}}], "level_(+2/0)_from_the_conduction_edge_eV": {"r²SCAN": -0.57, "HSE06": -0.81, "DD-PBE0": -1.19, "HISS": -1.11, "HSE06, relaxed": -0.84}, "that_level_with_the_lower_forms_one_hop_away_eV": {"r²SCAN": -0.04, "HSE06": -0.25, "DD-PBE0": -0.62, "HISS": -0.47, "HSE06, relaxed": -0.29}, "stable_charge_at_the_conduction_edge,_before_any_hop": {"r²SCAN": "0", "HSE06": "0", "DD-PBE0": "0", "HISS": "0", "HSE06, relaxed": "0"}, "those_methods_agree_on_it": true, "levels_with_every_charge_at_the_chosen_site_eV": {"(+2/+1)": {"r²SCAN": -0.05, "HSE06": -0.28, "DD-PBE0": -0.66, "HISS": -0.56, "HSE06, relaxed": -0.31}, "(+1/0)": {"r²SCAN": -1.08, "HSE06": -1.34, "DD-PBE0": -1.73, "HISS": -1.66, "HSE06, relaxed": -1.37}}, "correlation_energy_U_there,_the_second_electron's_level_less_the_first's_eV": {"r²SCAN": -1.04, "HSE06": -1.07, "DD-PBE0": -1.07, "HISS": -1.1, "HSE06, relaxed": -1.06}, "notes": ["At charge +2, the film doesn't go back once the defect is undone, but in r²SCAN stays 0.11 eV over where it began."], "note_on_the_runs": "A run of rough relaxations has up to four, with the time of all and the steps of the longest.", "run_times": ["rough r²SCAN relaxations of a search, in our DFT code, 9 runs (155 atoms): 143 to 439 s each on 8 vCPUs (AMD EPYC, Intel Xeon).", "relaxations with a learned potential, and not DFT, 2 runs (155 atoms): 5 to 7 s each on one shared H100.", "rough r²SCAN relaxations of a search, in our DFT code, 20 runs (155 to 156 atoms): 74 to 2,481 s each on 4 vCPUs (AMD EPYC, Intel Xeon).", "r²SCAN relaxation and single point, in our DFT code, 4 runs (155 to 156 atoms): 239 to 760 s each on 8 vCPUs (Intel Xeon).", "single points in HSE06, DD-PBE0, HISS, with the search for lower states, in our DFT code, 3 runs (155 atoms): 43 to 153 s each on one H100.", "HSE06 relaxation and single point, in our DFT code, 3 runs (155 atoms): 22 to 54 s each on one H100.", "the molecule O₂ in each method, in our DFT code (2 atoms): 50 s on one H200.", "r²SCAN force constants by finite differences, in our DFT code (156 atoms): 202 s on 8 vCPUs (AMD EPYC).", "r²SCAN relaxation and single point, in our DFT code (156 atoms): 14 s on one H200.", "single points in HSE06, DD-PBE0, HISS, with the search for lower states, in our DFT code (156 atoms): 43 s on one H200.", "HSE06 relaxation and single point, in our DFT code (156 atoms): 23 s on one H200.", "single points in r²SCAN, HSE06, DD-PBE0, HISS, with the search for lower states, in our DFT code (156 atoms): 92 s on one H200.", "single points in HSE06, with the search for lower states, in our DFT code (156 atoms): 33 s on one H200."]}